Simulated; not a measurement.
{"formula": "Sr3Ga2P4", "space_group": "C2/c", "property": "point defect", "of": {"defect": "O on P's site", "site": ["P", "8f", 0.1581, 0.0817, 0.5757]}, "method": {"name": "HSE06 supercell at one k-point, with the atoms held where r²SCAN left them after a search in PBEsol, and corrected for its size", "program": "VASP 6.6.1, with our DFT code for the band gap and the permittivities, and pydefect 0.10.1 for the correction", "known_error": "Twenty donors' levels were 0.13 eV from measured ones on average, but the eight deeper than 0.1 eV were 0.3 off and the worst 1.2."}, "notes": ["Only the nearest neighbours are listed, so longer bonds may be left out.", "The remaining notes are on the crystal's structure and ground state.", "The gap in r²SCAN is typically 20 to 30% too narrow, by our tests."], "caution": "Some of these results are doubtful; see the notes after them.", "structure": {"cell": {"a": 13.201, "b": 10.219, "c": 6.661, "beta": 90.41}, "sites": [["Sr", "4e", 0, 0.1003, 0.25], ["Sr", "8f", 0.1235, 0.3712, 0.5393], ["Ga", "8f", 0.2037, 0.1205, 0.9174], ["P", "8f", 0.1194, 0.3231, 0.0224], ["P", "8f", 0.1581, 0.0817, 0.5757]], "relaxed_in": "r²SCAN", "starting_structure": "a calculated one from the Materials Project"}, "values": {"host_band_gap_eV": 1.77, "stable_charges": [1, 0, -1], "transition_levels": [{"charges": "+1/0", "above_valence_band_eV": 1.12, "below_conduction_band_eV": 0.66}, {"charges": "0/-1", "above_valence_band_eV": 1.14, "below_conduction_band_eV": 0.64}]}, "ground_state": {"method": "r²SCAN", "program": "our DFT code", "energy_above_hull_meV_per_atom": 0, "magnetic_order": "none"}, "notes_on_the_results": {"notes": ["Charges from +1 to −1 were calculated, in a supercell of 54 atoms whose images lie 10.2 Å apart. There, at one mean-value k-point, away from Γ, VASP relaxed 13 defect structures with PBEsol, and then, with r²SCAN, the best at each charge that the defect held. A relaxation stops, often at its first step in the second functional, once it is predicted to gain under 4 meV more in the first or 8 meV in the second, and that gain is counted. One that runs out of steps may have up to 50 meV left. The size correction (after Kumagai and Oba) uses a static permittivity of 14.8 to 18.5 by axis. Of two sites it is on the one that is lowest at a charge of +1, by 0.34 eV in PBEsol. Its other charges were started only there, and on another site its levels may differ.", "VASP then ran HSE06 on four of the defect's structures and on the perfect cell, with the atoms held. Those are the states that were stable in r²SCAN or might become so, and the hybrid hasn't tested any other charge. The valence-band top is the perfect cell's highest level, moved by r²SCAN's step from its k-point to the true top, and the gap of 1.8 eV is HSE06's by our DFT code.", "As the Fermi level rises through the gap, the defect's charge goes from +1 to 0, then −1. (+1/0) lies 1.12 eV above the valence-band top and 0.66 eV below the conduction-band bottom. (0/−1) lies 1.14 eV above the valence-band top and 0.64 eV below the conduction-band bottom.", "Counting from the valence-band top, the study from r²SCAN's energies, in the same gap, has (+1/0) at 0.96 eV; (0/−1) unsettled at 1.26 eV. That study's energy at a charge of 0 isn't plain r²SCAN's, whose self-interaction tends to spread a carrier. The trapped electron's energy is taken from its orbital, as calculated in the same structure without that carrier. Not all of that study's levels are settled.", "At a charge of +1, it has 1 Ga at 1.97 Å and 3 Sr at 2.52 to 2.68 Å, where P had 2 Ga at 2.39 Å and 4 Sr at 3.00 to 3.03 Å (of which 1 Sr is now 3.23 Å away and 1 Ga is now 3.52 Å away), and lies 0.5 Å off the site. At a charge of 0, with one unpaired electron and 45% of the atoms' spin on one Ga, it has 1 Ga at 1.95 Å and 3 Sr at 2.45 to 2.73 Å, where P had 2 Ga at 2.39 Å and 4 Sr at 3.00 to 3.03 Å (of which 1 Sr is now 3.21 Å away and 1 Ga is now 3.30 Å away), and lies 0.7 Å off the site, and one Sr atom has moved 0.7 Å towards the defect's site. At a charge of −1, it has 1 Ga at 1.91 Å and 3 Sr at 2.44 to 2.51 Å, where P had 2 Ga at 2.39 Å and 4 Sr at 3.00 to 3.03 Å (of which 1 Sr is now 3.76 Å away and 1 Ga is now 3.16 Å away), and lies 0.9 Å off the site, and one Sr atom has moved 0.8 Å towards the defect's site.", "With self-interaction taken out, the study in r²SCAN traps an electron 0.82 eV from the conduction-band bottom, at a charge of 0. Methods can differ by half an eV or more on such a carrier, even on one structure.", "The charge 0 is stable by only 0.01 eV, which is within this method's error, so it may not be stable at all.", "The remaining notes are on the crystal's structure and ground state.", "Learned potentials relaxed some other structures of this formula and put them higher, and DFT didn't calculate them, so one may still be lower."]}, "run_times": {"this_property": ["Our DFT code, r²SCAN single point (18 atoms, 24 k-points): 11 s on 4 vCPUs (AMD EPYC).", "Our DFT code, HSE06 single point with band energies (18 atoms, 36 k-points, bands at 4 k-points): 2.8 min on 32 vCPUs (AMD EPYC).", "Our DFT code, r²SCAN single point with band energies (18 atoms, 50 k-points, bands at 4 k-points): 15 s on 4 vCPUs (AMD EPYC).", "Our DFT code, r²SCAN DFPT Γ-point phonons, permittivity and Born charges with their ground state (18 atoms, 32 k-points, further k-points of its own for the field's response): 2.4 min on 16 vCPUs (AMD EPYC).", "pydefect, finite-size charge corrections, 23 runs: 2 to 4 s each on 4 vCPUs (AMD EPYC), summing to 72 s.", "Its runs, timed or not, include those on the perfect crystal, and the semilocal search for the defect's structures."]}}